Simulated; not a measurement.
{"formula": "YBi3Ru4O14", "space_group": "R-3m", "property": "electric field gradients and quadrupole couplings", "method": {"name": "r²SCAN", "program": "dft", "known_error": "In our tests on 74 crystals, none a known magnet or with a U, 83 quadrupole couplings lay typically 10% from the measured ones, but small ones can be far off, and in four salts with nearly degenerate d orbitals Fe's Mössbauer splittings were mostly 1.6 to 3 times too large."}, "notes": ["The gradients are for atoms at rest. Vzz is the tensor's principal value of largest size. A coupling is the size of eQVzz/h, for the isotope's tabulated quadrupole moment Q (Stone, IAEA, INDC(NDS)-0833, 2021, and for Bi arXiv:2503.19488). A site's number counts its element's sites in the structure's order. The gradients are calculated with harder PAW data than usual, which can change the gradients at elements other than Bi by about a tenth.", "Spin–orbit coupling is left out, which can move the gradients at and beside Bi. In our tests it moved some heavy elements' by next to nothing, and Bi's in Bi₂Se₃ by over half.", "The remaining notes are on the crystal's structure and ground state.", "Without a U, r²SCAN can turn an insulating oxide or halide with moments into a metal.", "The magnetic orders were compared without spin–orbit coupling, which is strong on Ru, and can change which is lowest.", "r²SCAN can give a metal moments that are too large, or that the real one lacks, and can choose the wrong order."], "caution": "Some of these results are doubtful; see the notes after them.", "values": {"sites": {"Y": {"Vzz_1e21_V_per_m2": -16.5, "asymmetry": 0.15}, "Bi": {"Vzz_1e21_V_per_m2": -10.1, "asymmetry": 0.71, "Vzz_axis": "towards a neighbouring O", "isotope": "209Bi", "quadrupole_coupling_size_MHz": 104, "highest_NQR_line_MHz": 16.5}, "Ru1": {"Vzz_1e21_V_per_m2": -7.85, "asymmetry": 0.33, "isotope": "101Ru", "quadrupole_coupling_size_MHz": 87.3, "highest_NQR_line_MHz": 25.7}, "Ru2": {"Vzz_1e21_V_per_m2": -11.0, "asymmetry": 0.02, "isotope": "101Ru", "quadrupole_coupling_size_MHz": 122, "highest_NQR_line_MHz": 36.6}, "O1": {"Vzz_1e21_V_per_m2": -2.82, "asymmetry": 0.06, "isotope": "17O", "quadrupole_coupling_size_MHz": 1.75, "highest_NQR_line_MHz": 0.524}, "O2": {"Vzz_1e21_V_per_m2": 3.86, "asymmetry": 0.71, "isotope": "17O", "quadrupole_coupling_size_MHz": 2.39, "highest_NQR_line_MHz": 0.663}, "O3": {"Vzz_1e21_V_per_m2": 5.01, "asymmetry": 0.89, "isotope": "17O", "quadrupole_coupling_size_MHz": 3.1, "highest_NQR_line_MHz": 0.834}}}, "structure": {"cell": {"a": 7.245, "c": 17.956}, "sites": [["Y", "3a", 0, 0, 0], ["Bi", "9d", 0.5, 0, 0.5], ["Ru", "3b", 0, 0, 0.5], ["Ru", "9e", 0.5, 0, 0], ["O", "6c", 0, 0, 0.1201], ["O", "18h", 0.1357, 0.8643, 0.4428], ["O", "18h", 0.1377, 0.8623, 0.6934]], "relaxed_in": "r²SCAN", "starting_structure": "a calculated one from the Materials Project"}, "ground_state": {"method": "r²SCAN", "program": "dft", "energy_above_hull_meV_per_atom": 8, "magnetic_order": "ferrimagnetic", "kind_of_order_is_decided_in_this_method": false}, "notes_on_the_results": {"notes": ["By Löwdin's projections, Bi's p orbital along the axis of Vzz holds 0.51 electrons, and the two across it 0.54 each on average. These counts move charge from anions to cations, so they compare only between sites with like neighbours, and to about 0.03 electron. In our tests an imbalance of under 0.2 electron followed the gradient poorly.", "At Y, Ru1, Ru2, O1, O2 and O3, a coarser mesh of k-points may change the gradient by up to a quarter, or by 0.04 × 10²¹ V/m² where it is small.", "The gradients are those of the magnetic state, whose order, uneven filling of the orbitals or slight distortion can give a site a gradient or an asymmetry that the structure's symmetry forbids. Where it makes a site's atoms differ, the largest is given. Vzz runs from −10.1 to −8.6 at Bi, from −11.0 to −9.3 at Ru2 and from +4.69 to +5.01 at O3. An NQR line leaves out the hyperfine field of that order, which would split it.", "Where the asymmetry is near 1, Vzz's sign and axis say little.", "The remaining notes are on the crystal's structure and ground state.", "The magnetic order is undecided, since the lowest states are too close to rank with confidence.", "A distortion to a lower symmetry shifts atoms by up to 0.02 Å, which is averaged out in the structure that is given."]}, "run_times": {"this_property": ["r²SCAN single point with electric field gradients (22 atoms, 9×9×9 k-mesh, spin-polarised, 800 eV cutoff): 7.4 min on 32 vCPUs (AMD EPYC).", "r²SCAN single point with electric field gradients (22 atoms, 7×7×7 k-mesh, spin-polarised, 800 eV cutoff): 7.2 min on 16 vCPUs (AMD EPYC).", "r²SCAN single point (22 atoms, 7×7×7 k-mesh, spin-polarised): 2.5 min on 16 vCPUs (AMD EPYC).", "Together these used 6.6 vCPU-hours."]}}